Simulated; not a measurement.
{"formula": "V2O3", "space_group": "R-3c", "property": "relaxed structure and ground state", "method": {"name": "PBE", "program": "VASP 6.6.1", "in_general": "The crystal is relaxed with density functional theory in VASP, a plane-wave PAW code, using PBE, a GGA functional, with spin. DFT starts from a learned potential's guess (PET-MAD or PET-OMat) where that lies near the starting structure, and from the starting structure too where the guess goes far. A few collinear magnetic orders are tried wherever a moment survives, and the relaxation keeps the starting symmetry unless such an order lowers it. All this is at 0 K, for perfectly ordered crystals, without zero-point energy, spin–orbit coupling, a Hubbard U or long-range dispersion forces. VASP gives the energies, forces and stresses, and our own optimiser moves the atoms and the cell, with the stress corrected for the finite cutoff.", "caveats": ["The ground state's runs didn't search the filling of the open d or f shell, so a state of lower energy, perhaps with a gap, may have been missed."]}, "caution": "Some of these results are doubtful; see the notes after them.", "structure": {"cell": {"a": 4.894, "c": 14.285}, "sites": [["V", "12c", 0, 0, 0.1573], ["O", "18e", 0.3204, 0, 0.25]], "relaxed_in": "PBE", "starting_structure": "a measured one from the Crystallography Open Database", "before_relaxation": {"space_group": "R-3c", "cell": {"a": 4.942, "c": 14.016}, "sites": [["V", "12c", 0, 0, 0.1533], ["O", "18e", 0.3198, 0, 0.25]]}}, "values": {"volume_Å3_per_atom": 9.88, "density_g_per_cm3": 5.04, "formation_energy_eV_per_atom": -2.276, "band_gap_eV": 0.0, "magnetic_order": "antiferromagnetic", "net_spin_moment_μB_per_formula_unit": 0.0, "largest_atomic_spin_moment_μB": 1.14}, "measured": ["Measured at an unlisted temperature: a = 4.942 Å and c = 14.016 Å (Rozier et al., Zeitschrift für anorganische und allgemeine Chemie 628, 1236, 2002; COD 1532124). The relaxed volume is 0.1% smaller. In the measured cell, the relaxed fractional coordinates put every atom within 0.06 Å of its measured place."], "notes_on_the_results": {"notes": ["Relaxed V₂O₃: space group R-3c, 10 atoms in the primitive cell, 9.88 Å³ per atom, 5.04 g/cm³", "Neighbours: V has 6 O (3 at 1.97 and 3 at 2.05 Å) [VO₆ octahedron, angles 83 to 94°]. O has 4 V (2 at 1.97 and 2 at 2.05 Å). The shortest V–V distance is 2.65 Å.", "Formation energy: −2.276 eV per atom, from bcc V (space group Im-3m) and O₂ molecules.", "Magnetism: antiferromagnetic, with no net moment. Spins are opposed in all of the V–V pairs at 2.65 Å and in 1/3 at 2.84 Å. The moments within atomic spheres, whose radii are about 0.4 of each atom's shortest bond and so grow with it, are V ±1.14 μB.", "This is the lowest state found from 17 collinear starts. On the structure to which parallel spins first relaxed, rougher runs with fewer k-points give the states these energies in meV per V, by the share of V–V pairs that are opposed: half at 2.75 Å, all at 2.90 Å and half at 3.72 Å, −66; all at 2.75 Å, half at 2.90 Å and half at 3.72 Å, −61; this order (all at 2.75 Å, 1/3 at 2.90 Å and 2/3 at 3.72 Å), −58; all at 2.75 Å, 2/3 at 2.90 Å and 1/3 at 3.72 Å, −57; parallel (1.5 μB on V), 0. With each relaxed and with the full k-points, this state lies 17.4 meV per V below parallel spins. The order that is lowest in the list ends 6.4 meV per V above this one. The list leaves out further states, from −51 up.", "This order strains the crystal by up to 0.8% and shifts atoms by up to 0.04 Å, which is averaged out in the structure above. Before that averaging, V has 6 O at 1.95 to 2.06 Å.", "The list's differences are far larger than the final runs', so its states probably have other fillings of the orbitals, and those differences aren't couplings of the spins.", "Band gap (PBE): none, so it is a metal. The density of states at the Fermi level, averaged over about 0.1 eV, is 0.44 per eV per atom."]}, "run_times": {"this_calculation": ["VASP, PBE single point, 16 runs (10 atoms): from 15 s (162 k-points, light settings) to 9.1 min (448 k-points, spin-polarised) on 16 vCPUs, summing to 29 min.", "VASP, PBE single point, 20 runs (20 atoms, spin-polarised): from 58 s (81 k-points, light settings) to 26 min (224 k-points) on 32 vCPUs, summing to 2.7 h.", "The learned potential PET-OMat, finite-difference Hessian to precondition DFT's relaxation, 11 runs: from 9 s to 15 s (both of those: 20 atoms) on 4 vCPUs, summing to 1.9 min.", "VASP, PBE relaxation, 7 runs (10 atoms, spin-polarised): from 1.7 min (6×6×6 k-mesh, 2 steps) to 16 min (6×6×6 k-mesh, 4 steps) on 16 vCPUs, summing to 43 min.", "VASP, PBE relaxation, 9 runs (20 atoms, spin-polarised): from 4.5 min (108 k-points, 3 steps) to 25 min (96 k-points, 5 steps) on 32 vCPUs, summing to 2.2 h.", "VASP, PBE single point with band energies (20 atoms, 256 k-points, bands at 197 k-points, spin-polarised): 24 min on 32 vCPUs (AMD EPYC).", "Together these used 188 vCPU-hours."]}}